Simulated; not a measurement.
{"formula": "Sr2Cu5F14", "space_group": "C2/c", "property": "effective masses", "method": {"name": "r²SCAN without spin–orbit coupling or phonons, as the bare bands' conductivity masses, averaged over each edge's carriers at 300 K", "program": "The DFT code and BoltzTraP2 26.3.1"}, "notes": ["A carrier's mass is the harmonic mean over directions.", "The distance to the next band is the least at one k-point, among the states within 0.1 eV of the edge.", "The moments are held in their order, which a real crystal may have lost at 300 K. Another order, even of nearly the same energy, can halve or double a heavy mass.", "Values are capped at 50 mₑ. A heavier mass is only rough, and the interpolation's noise can make it far too light.", "Coordinates of k are in the reciprocal axes of the conventional cell.", "The remaining notes are on the crystal's structure and ground state.", "r²SCAN can choose the wrong magnetic order, or give one to a crystal that really has none."], "caution": "Some of these results are doubtful; see the notes after them.", "values": {"electron_mass_mₑ": "over 50", "electron_masses_by_direction_mₑ": {"along b": "over 50", "at 17° from a": "over 50", "at 17° from the normal to the ab plane": "over 50"}, "electron_density_of_states_mass_mₑ": 15, "effective_density_of_conduction_states_at_300_K_per_cm3": 1.5e+21, "conduction_bottom_at": "zone-boundary point k = (1, 0, −0.5)", "distance_to_the_next_conduction_band_of_its_spin_eV": 0.14, "hole_mass_mₑ": "over 50", "hole_masses_by_direction_mₑ": {"along b": 31, "along c": "over 50", "normal to the bc plane": "over 50"}, "hole_density_of_states_mass_mₑ": 17, "effective_density_of_valence_states_at_300_K_per_cm3": 1.7e+21, "valence_top_at": "zone-boundary point k = (0.5, 0.5, −0.5)", "distance_to_the_next_valence_band_of_its_spin_eV": 0.24}, "structure": {"cell": {"a": 17.738, "b": 6.444, "c": 10.307, "beta": 118.35}, "sites": [["Sr", "8f", 0.1692, 0.1183, 0.1382], ["Cu", "4e", 0, 0.1382, 0.25], ["Cu", "8f", 0.0396, 0.3538, 0.642], ["Cu", "8f", 0.176, 0.3841, 0.4938], ["F", "8f", 0.0408, 0.3514, 0.1386], ["F", "8f", 0.044, 0.062, 0.6465], ["F", "8f", 0.0775, 0.351, 0.8976], ["F", "8f", 0.1101, 0.1363, 0.4109], ["F", "8f", 0.1488, 0.3444, 0.6506], ["F", "8f", 0.2207, 0.3673, 0.3598], ["F", "8f", 0.2467, 0.0895, 0.8883]], "relaxed_in": "r²SCAN", "starting_structure": "a calculated one from the Open Quantum Materials Database"}, "ground_state": {"method": "r²SCAN", "program": "dft", "energy_above_hull_meV_per_atom": 22, "magnetic_order": "antiferromagnetic"}, "notes_on_the_results": {"notes": ["Electrons, whose edge lies at the zone-boundary point k = (1, 0, −0.5): 71 mₑ along b, 140 at 17° from a and 190 at 17° from the normal to the ab plane, with a harmonic mean of 110. Their density-of-states mass, with all bands and valleys, is 15.0 mₑ. At the edge's own wavevector, the next band of its spin lies 0.24 eV higher. Among the states within 0.1 eV of the edge, that vertical distance falls to about 0.14 eV.", "Holes, whose edge lies at the zone-boundary point k = (0.5, 0.5, −0.5): 31.1 mₑ along b, 98 along c and 3200 normal to the bc plane, with a harmonic mean of 70. Their density-of-states mass, with all bands and valleys, is 16.5 mₑ. At the edge's own wavevector, the next band of its spin lies 0.29 eV lower. Among the states within 0.1 eV of the edge, that vertical distance falls to about 0.24 eV.", "The gap of these bands, 1.21 eV, is well under HSE06's, 4.46, but HSE06 can overstate the gaps of such compounds, so either may be the nearer.", "The remaining notes are on the crystal's structure and ground state.", "Without a U, the gap in r²SCAN of a compound with moments on an open d shell can be several times too narrow."], "on_the_method": {"known_error": "We have no test on magnets or on bands as narrow as its electrons' and holes', whose masses depend strongly on the functional, and whose real carriers often hop as small polarons."}}, "run_times": {"this_property": ["r²SCAN single point with band energies, 7 runs (42 atoms, 72 k-points, spin-polarised): from 39 s (bands at 1 k-point) to 8.6 min (bands at 160 k-points) on 16 vCPUs, summing to 22 min.", "BoltzTraP2, band interpolation and Boltzmann transport (42 atoms, 16 bands, 48 irreducible k-points): 5 s on 4 vCPUs (Intel Xeon).", "Together these used 6.0 vCPU-hours."]}}